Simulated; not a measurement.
{"formula": "NiAu2Te2", "space_group": "Ibam", "property": "Mössbauer parameters", "of": {"nucleus": "197Au"}, "method": {"name": "r²SCAN", "program": "dft", "known_error": "Those of linear gold(I) were 11 to 38% too small, and those of square-planar gold(III) up to 1.9 mm/s off, most of all where the measured one is near zero. These runs use the DFT code's usual PAW data, as the ground state did."}, "notes": ["The hyperfine field rests on the calculated magnetic order, leaves out its orbital and dipolar parts, which can be as large, and isn't given as a value. It has hardly been tested at this nucleus, and may be several times off.", "Spin–orbit coupling is left out, which can move the gradients at and beside Au and Te. In our tests it moved some heavy elements' by next to nothing, and Bi's in Bi₂Se₃ by over half.", "The gradients are those of the magnetic state, whose order, uneven filling of the orbitals or slight distortion can give a site a gradient or an asymmetry that the structure's symmetry forbids.", "A range runs over a site's atoms, which the magnetic state makes differ."], "caution": "The crystal's structure or ground state is in some doubt; see the notes after the results.", "structure": {"cell": {"a": 6.096, "b": 11.606, "c": 5.932}, "sites": [["Ni", "4a", 0, 0, 0.25], ["Au", "8j", 0.212, 0.3789, 0], ["Te", "8j", 0.2509, 0.1325, 0]], "relaxed_in": "r²SCAN", "starting_structure": "a calculated one from the Alexandria database"}, "values": {"sites": {"Au": {"isomer_shift_mm_per_s": null, "quadrupole_splitting_mm_per_s": {"from": -1.0, "to": -0.96}, "Vzz_1e21_V_per_m2": {"from": -9.21, "to": -8.92}, "asymmetry": {"from": 0.34, "to": 0.36}, "contact_hyperfine_field_T": null}}}, "ground_state": {"method": "r²SCAN", "program": "dft", "energy_above_hull_meV_per_atom": 126, "magnetic_order": "antiferromagnetic", "kind_of_order_is_decided_in_this_method": false}, "notes_on_the_results": {"notes": ["The parameters are for atoms at rest. Velocities are for the γ ray of 77.3 keV. The splitting has the sign of eQVzz, for the ground level's tabulated quadrupole moment Q of +547 mb (Stone, IAEA, INDC(NDS)-0833, 2021).", "At Au the isomer shift comes out as +0.86 mm/s.", "At Au the calculation gives a contact hyperfine field of size 10.7 to 15.3 T.", "By Löwdin's projections in the DFT code, Au's d orbitals hold 9.72 electrons, and dxy + dx²−y² − (dxz + dyz)/2 − dz² is +0.03, with z along the axis of Vzz. These counts move charge from anions to cations, so they compare only between sites with like neighbours, and to about 0.03 electron. A positive imbalance makes Vzz more positive, but uneven p orbitals, which aren't counted, often outweigh it.", "The isomer shift is against a source in Pt, from the density at the nucleus by a straight line that is fitted to the measured shifts of 12 sites. It misses those by nearly a fifth of their range, so the shift isn't given as a value.", "The remaining notes are on the crystal's structure and ground state.", "The magnetic order is undecided, since the lowest states are too close to rank with confidence. Only some starts reach its moments, and DFT often gives such a metal moments that the real one lacks, so this one's may not be real."]}, "run_times": {"this_property": ["r²SCAN single point with electric field gradients (20 atoms, 480 k-points, spin-polarised): 8.7 min on 16 vCPUs (Intel Xeon).", "r²SCAN single point with electric field gradients on a coarser k-mesh as a check (20 atoms, 240 k-points, spin-polarised): 78 s on 16 vCPUs (Intel Xeon).", "r²SCAN single point (20 atoms, 288 k-points, spin-polarised): 4.6 min on 16 vCPUs (Intel Xeon).", "Together these used 3.9 vCPU-hours."]}}